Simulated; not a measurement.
{"formula": "WMo3Te4Se4", "space_group": "P3m1", "property": "orbital make-up of the electronic states", "method": {"name": "r²SCAN+rVV10, with Löwdin's projections of the states", "program": "our DFT code", "known_error": "In our tests on 61 crystals, our DFT code and VASP agreed within 0.05 eV on a centre and 1 point on a share nine times in ten, but another choice of orbitals often changes a share by 10 to 60% of itself, and typically moves a centre by 0.1 eV, or by 0.3 for an early metal's d and 0.7 for a metal's p."}, "notes": ["Our DFT code projects the states on free atoms' orbitals, made orthogonal by Löwdin's method, and our own script averages over energy, so counts and shares are approximate.", "A shell's centre is the mean energy of the middle 80% of its filled states, over all its element's atoms, and its marks are the means around their 10% and 90% points. Its count includes its share of the bonds, so a formally empty shell has one too.", "Energies are from the valence-band top, and states are counted down to −17 eV. A shell may have gaps between its marks, so its centre is a mean and needn't be a level. Weight in a distant band can pull a mark far out, and the centre too.", "The shares of the highest filled and the lowest empty state are means over any states that are degenerate with them. Those within 0.3 eV can differ, since a flatter band nearby can outweigh that state.", "The rest of the states lies in shells that aren't named, such as most elements' outer s, or in no orbital, as between the atoms. Most metals' empty p shells aren't projected on, so their neighbours' counts and shares take in part of that weight.", "These states are calculated without spin–orbit coupling, which would split Se 4p, Te 5p and W 5d, and could mix or swap the make-up of the band edges.", "The remaining notes are on the crystal's structure and ground state.", "The ground state's two gaps alone don't show whether spin–orbit coupling has inverted the bands.", "With spin–orbit coupling a gap in r²SCAN+rVV10 is usually too narrow, unless the bands are inverted, so it needn't be nearer the real one than the gap without."], "caution": "The crystal's structure or ground state is in some doubt; see the notes after the results.", "structure": {"cell": {"a": 3.419, "c": 27.316}, "sites": [["W", "1a", 0, 0, 0], ["Mo", "1a", 0, 0, 0.4857], ["Mo", "1b", "1/3", "2/3", 0.2497], ["Mo", "1b", "1/3", "2/3", 0.7354], ["Te", "1a", 0, 0, 0.668], ["Te", "1a", 0, 0, 0.8029], ["Te", "1b", "1/3", "2/3", 0.0676], ["Te", "1b", "1/3", "2/3", 0.9323], ["Se", "1a", 0, 0, 0.1904], ["Se", "1a", 0, 0, 0.3091], ["Se", "1b", "1/3", "2/3", 0.4263], ["Se", "1b", "1/3", "2/3", 0.5451]], "relaxed_in": "r²SCAN+rVV10", "starting_structure": "a calculated one from the Alexandria database"}, "values": {"filled_shells": {"W 5d": {"electrons_per_atom": 5.2, "centre_eV": -2.43, "lower_mark_eV": -6.8, "upper_mark_eV": -0.5}, "Mo 4d": {"electrons_per_atom": 5.3, "centre_eV": -2.96, "lower_mark_eV": -7.1, "upper_mark_eV": -0.9}, "Te 5s": {"electrons_per_atom": 1.8, "centre_eV": -11.38, "lower_mark_eV": -12.8, "upper_mark_eV": -6.3}, "Te 5p": {"electrons_per_atom": 4.1, "centre_eV": -3.27, "lower_mark_eV": -5.8, "upper_mark_eV": -0.9}, "Se 4p": {"electrons_per_atom": 4.2, "centre_eV": -3.81, "lower_mark_eV": -5.8, "upper_mark_eV": -1.8}}, "shares_within_0.3_eV_of_the_valence_band_top_percent": {"Te 5p": 36, "W 5d": 29, "Mo 4d": 28, "Se 4p": 1, "the rest": 5}, "shares_within_0.3_eV_of_the_conduction_band_bottom_percent": {"Mo 4d": 83, "Se 4p": 12, "the rest": 6}, "shares_of_the_highest_filled_state_percent": {"W 5d": 67, "Te 5p": 16, "Mo 4d": 12, "the rest": 5}, "shares_of_the_lowest_empty_state_percent": {"Mo 4d": 83, "Se 4p": 10, "the rest": 7}}, "ground_state": {"method": "r²SCAN+rVV10", "program": "our DFT code", "energy_above_hull_meV_per_atom": 52, "magnetic_order": "none"}, "notes_on_the_results": {"notes": ["The remaining notes are on the crystal's structure and ground state.", "In r²SCAN+rVV10, a gap as narrow as this crystal's is often half the real one, or less."]}, "run_times": {"this_property": ["Our DFT code, r²SCAN+rVV10 single point with density of states (12 atoms, 300 k-points, 1,083-point k-mesh for the density of states): 52 s on 16 vCPUs (AMD EPYC)."]}}